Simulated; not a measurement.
{"formula": "CdSiAsP", "space_group": "I2_12_12_1", "property": "phonon spectrum", "method": {"name": "harmonic phonons by finite displacements in r²SCAN", "program": "The DFT code for the forces and phonopy 4.13 for the dynamical matrices, with our own scripts for the force constants, their interpolation and the sums", "known_error": "In our tests of r²SCAN on insulators without moments, the highest optical frequency at Γ, without any longitudinal shift, was typically 1.3% from the measured one (91 crystals) and the entropy at 298 K 1.2% (62), with nine in ten within about 6 and 4%, but one soft polar mode was 30% too low. Those tests had phonopy's usual interpolation, and not this one, which hasn't been tested against measurement. It's least sure for the softest sound waves, which it can make too stiff or too soft, and so for the displacements, above all in layers, chains or molecules."}, "notes": ["The force constants are from frozen waves at 5 distinct wavevectors, on a superlattice that is at least 11 Å across.", "The LO–TO splitting is from Born charges and ε∞ found by perturbation theory with r²SCAN.", "The optical frequencies at Γ are without the shift of the longitudinal modes.", "The sums over the modes are given whether or not the crystal survives to each temperature, and leave out anharmonicity and thermal expansion.", "An instability between the calculated wavevectors could be missed, as could a weak one to a uniform strain.", "The Debye temperature is that of a Debye spectrum with the same mean frequency, and can lie far from the usual one, which rests on the sound waves.", "Wavevectors q are in the reciprocal axes of the conventional cell.", "The remaining notes are on the crystal's structure and ground state.", "The gap in r²SCAN is typically 20 to 30% too narrow, by our tests."], "structure": {"cell": {"a": 5.766, "b": 5.846, "c": 10.705}, "sites": [["Cd", "4c", 0, 0.25, 0.1173], ["Si", "4c", 0, 0.25, 0.6208], ["As", "4a", 0.2884, 0, 0.25], ["P", "4b", 0.25, 0.5485, 0]], "relaxed_in": "r²SCAN", "starting_structure": "a calculated one, made by putting other elements into a structure from the Materials Project or the Crystallography Open Database and relaxing it with the learned potential PET-OMat"}, "values": {"has_imaginary_modes": false, "highest_frequency_cm-1": 479, "optical_frequencies_at_gamma_cm-1": [59, 61, 82, 94, 121, 144, 200, 200, 201, 208, 227, 266, 274, 293, 312, 387, 388, 411, 438, 439, 461], "highest_longitudinal_frequency_at_gamma_cm-1": 479, "frequencies_at_zone_boundary_cm-1": {"q = (0, 0, 1)": [47, 54, 65, 66, 68, 73, 108, 142, 154, 180, 189, 199, 206, 239, 242, 260, 300, 318, 380, 408, 422, 456, 459, 464], "q = (1/2, 1/2, 0)": [50, 52, 58, 62, 69, 75, 122, 125, 166, 187, 196, 199, 205, 234, 262, 268, 292, 313, 391, 406, 420, 433, 456, 463], "q = (0, 1/2, 1/2)": [55, 56, 67, 75, 78, 94, 113, 141, 154, 165, 181, 209, 217, 220, 245, 265, 303, 313, 392, 402, 403, 435, 459, 465], "q = (1/2, 0, 1/2)": [56, 56, 62, 79, 82, 92, 120, 124, 160, 174, 180, 211, 218, 220, 250, 260, 302, 310, 383, 403, 417, 417, 465, 469]}, "dispersion_cm-1": {"(ζ, 0, 0)": {"ζ = 0": [0, 0, 0, 59, 62, 82, 94, 121, 150, 200, 200, 202, 208, 227, 270, 274, 293, 312, 387, 390, 411, 438, 439, 479], "ζ = 1/4*": [39, 41, 62, 64, 67, 84, 102, 122, 144, 186, 200, 207, 215, 221, 263, 270, 301, 307, 386, 397, 410, 423, 454, 477], "ζ = 1/2*": [52, 60, 61, 74, 88, 96, 115, 124, 149, 179, 195, 197, 216, 226, 250, 260, 298, 314, 383, 407, 410, 421, 462, 472], "ζ = 3/4*": [54, 57, 64, 69, 77, 81, 113, 131, 176, 177, 186, 189, 211, 234, 246, 258, 296, 318, 382, 405, 418, 443, 460, 467], "ζ = 1": [47, 54, 65, 66, 68, 73, 108, 142, 154, 180, 189, 199, 206, 239, 242, 260, 300, 318, 380, 408, 422, 456, 459, 464]}, "(0, ζ, 0)": {"ζ = 0": [0, 0, 0, 59, 61, 82, 94, 124, 144, 200, 201, 204, 208, 231, 266, 274, 293, 312, 388, 390, 411, 438, 458, 461], "ζ = 1/4*": [39, 42, 58, 65, 71, 84, 100, 120, 144, 182, 193, 213, 215, 229, 252, 275, 297, 312, 390, 394, 408, 435, 458, 463], "ζ = 1/2*": [53, 60, 62, 72, 87, 96, 112, 136, 146, 171, 179, 212, 216, 225, 244, 262, 303, 316, 391, 402, 403, 435, 460, 464], "ζ = 3/4*": [51, 61, 65, 69, 74, 80, 112, 145, 158, 175, 180, 205, 209, 230, 247, 252, 302, 319, 385, 405, 415, 448, 461, 462], "ζ = 1": [47, 54, 65, 66, 68, 73, 108, 142, 154, 180, 189, 199, 206, 239, 242, 260, 300, 318, 380, 408, 422, 456, 459, 464]}, "(0, 0, ζ)": {"ζ = 0": [0, 0, 0, 59, 61, 82, 95, 121, 144, 200, 201, 203, 208, 227, 266, 276, 300, 312, 387, 388, 411, 439, 456, 461], "ζ = 1/4*": [23, 23, 35, 59, 61, 80, 97, 119, 144, 197, 202, 203, 208, 230, 265, 270, 299, 314, 382, 396, 411, 442, 456, 461], "ζ = 1/2*": [40, 43, 59, 59, 62, 76, 109, 114, 143, 193, 201, 202, 206, 235, 257, 262, 299, 317, 381, 407, 409, 450, 457, 461], "ζ = 3/4*": [46, 53, 62, 65, 69, 71, 110, 135, 143, 190, 192, 199, 205, 238, 246, 260, 299, 318, 380, 408, 417, 456, 459, 462], "ζ = 1": [47, 54, 65, 66, 68, 73, 108, 142, 154, 180, 189, 199, 206, 239, 242, 260, 300, 318, 380, 408, 422, 456, 459, 464]}}, "density_of_states": {"bin_width_cm-1": 25, "percent_of_modes": [0, 2, 16, 7, 6, 4, 3, 8, 9, 4, 7, 3, 6, 0, 0, 5, 8, 4, 8, 0]}, "mean_frequency_cm-1": 229, "mean_frequency_by_element_cm-1": {"Cd": 100, "Si": 341, "As": 181, "P": 293}, "debye_temperature_of_the_mean_frequency_K": 439, "widest_gap_cm-1": 61, "branch_groups": [{"branches": 16, "range_cm-1": [0, 276], "kinetic_energy_percent": {"Cd": 37, "As": 34, "P": 19, "Si": 11}}, {"branches": 2, "range_cm-1": [292, 319], "kinetic_energy_percent": {"P": 71, "Si": 16}}, {"branches": 6, "range_cm-1": [380, 479], "kinetic_energy_percent": {"Si": 66, "P": 27}}], "zero_point_energy_meV_per_atom": 42.6, "vibrational_free_energy_meV_per_atom": {"50 K": 42, "100 K": 38, "200 K": 22, "298 K": -5, "600 K": -126, "1000 K": -344}, "vibrational_entropy_J_per_K_mol_atoms": {"50 K": 3.8, "100 K": 10.3, "200 K": 21.4, "298 K": 29.7, "600 K": 46.0, "1000 K": 58.5}, "isochoric_heat_capacity_J_per_K_mol_atoms": {"50 K": 6.4, "100 K": 12.5, "200 K": 19.4, "298 K": 22.0, "600 K": 24.1, "1000 K": 24.6}, "isochoric_specific_heat_at_298_K_J_per_g_K": 0.357, "mean_on_site_force_constant_N_per_m": {"Cd": 92, "Si": 218, "As": 179, "P": 180}, "rms_displacement_along_one_axis_at_298_K_Å": {"Cd": 0.114, "Si": 0.085, "As": 0.09, "P": 0.09}, "rms_displacement_along_one_axis_at_0_K_Å": {"Cd": 0.044, "Si": 0.048, "As": 0.041, "P": 0.049}, "rms_displacement_by_axis_at_298_K_Å": {"Cd": {"a": 0.112, "b": 0.11, "c": 0.121}, "Si": {"a": 0.085, "b": 0.085, "c": 0.083}, "As": {"a": 0.088, "b": 0.089, "c": 0.093}, "P": {"a": 0.088, "b": 0.087, "c": 0.094}}}, "ground_state": {"method": "r²SCAN", "program": "dft", "energy_above_hull_meV_per_atom": 6, "magnetic_order": "none"}, "notes_on_the_results": {"notes": ["For the interpolation, each force constant, apart from the dipoles' part, which is summed by Ewald's method, is shared among its pair's periodic images, with weights that fall as the seventh power of their distance, and the shares are then adjusted to meet Born and Huang's conditions of rotational invariance and zero stress. That leaves the modes at the superlattice's own wavevectors as they were calculated.", "The zone's boundary is listed only where a wave doubles the cell. The softest mode there has 69% of its kinetic energy on Cd and 31% on As. Cd moves furthest.", "The dispersion's lines are in the reciprocal axes of the conventional cell, and run from Γ up to the wave that doubles the primitive cell. A point with * is interpolated, which is least sure for the lowest branches, and can make a real mode imaginary, or an imaginary one real. At ζ = 0 the longitudinal modes have their shift for that direction."]}, "run_times": {"this_property": ["r²SCAN single point, 15 runs (8 atoms, 128 k-points): 21 to 29 s each on 4 vCPUs (AMD EPYC), summing to 6.4 min.", "r²SCAN single point, 44 runs (16 atoms, 64 k-points): 11 to 34 s each on 16 vCPUs, summing to 12 min.", "r²SCAN DFPT permittivity and Born charges with their ground state (8 atoms, 128 k-points, further k-points of its own for the field's response): 25 s on 16 vCPUs (AMD EPYC).", "phonopy, phonon spectrum and thermal properties from given force constants (8 atoms): 3 s on 4 vCPUs (AMD EPYC).", "phonopy, phonon spectrum and thermal properties from given force constants (8 atoms): 10 s on 1 vCPU (Intel Xeon).", "phonopy, phonon density of states from given force constants (8 atoms): 4 s on 1 vCPU (Intel Xeon).", "phonopy, phonon dispersion from given force constants (8 atoms): 1 s on 1 vCPU (Intel Xeon).", "Together these used 3.8 vCPU-hours."]}}